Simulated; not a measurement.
{"formula": "CsGdMgSe3", "space_group": "Cmcm", "property": "band gap", "method": {"name": "HSE06, without phonons or spin–orbit coupling", "program": "dft", "known_error": "In our tests on 150 semiconductors to which it gave 1 to 4 eV, HSE06 missed the measured gap by 0.3 eV on average, and was up to about 1 eV too narrow in ionic ones."}, "notes": ["Whether the gap is direct is judged in the zone of the magnetic cell, which is twice as large as the crystal's primitive cell and folds its bands.", "HSE06 with spin–orbit coupling isn't set up here for magnets.", "The remaining notes are on the crystal's structure and ground state.", "r²SCAN+rVV10 can choose the wrong magnetic order, or give one to a crystal that really has none."], "values": {"band_gap_eV": 3.28, "gap_type": "indirect", "least_direct_gap_eV": 3.37, "band_gap_with_spin_orbit_eV": null}, "structure": {"cell": {"a": 4.265, "b": 15.756, "c": 11.214}, "sites": [["Cs", "4c", 0, 0.2608, 0.25], ["Gd", "4a", 0, 0, 0], ["Mg", "4c", 0, 0.5408, 0.25], ["Se", "4c", 0, 0.9468, 0.25], ["Se", "8f", 0, 0.3804, 0.5539]], "relaxed_in": "r²SCAN+rVV10", "starting_structure": "a calculated one from the Alexandria database"}, "ground_state": {"method": "r²SCAN+rVV10", "program": "dft", "energy_above_hull_meV_per_atom": 14, "band_gap_eV": 2.72, "magnetic_order": "antiferromagnetic"}, "run_times": {"this_property": ["HSE06 single point with band energies (24 atoms, 12 k-points, bands at 7 k-points, spin-polarised): 95 s on 32 vCPUs (Intel Xeon)."]}}